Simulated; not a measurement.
{"formula": "Y3Au4Al2", "space_group": "Amm2", "property": "Mössbauer parameters", "of": {"nucleus": "197Au"}, "method": {"name": "r²SCAN", "program": "dft", "known_error": "Those of linear gold(I) were 11 to 38% too small, and those of square-planar gold(III) up to 1.9 mm/s off, most of all where the measured one is near zero."}, "notes": ["Spin–orbit coupling is left out, which can move the gradients at and beside Au. In our tests it moved some heavy elements' by next to nothing, and Bi's in Bi₂Se₃ by over half.", "The line was fitted to shifts from −1.47 to +2.45 mm/s, so one outside that range may be further off."], "caution": "Some of these results are doubtful; see the notes after them.", "structure": {"cell": {"a": 3.933, "b": 12.636, "c": 7.598}, "sites": [["Y", "2a", 0, 0, 0], ["Y", "4d", 0, 0.1923, 0.3663], ["Au", "2a", 0, 0, 0.6083], ["Au", "2b", 0.5, 0, 0.315], ["Au", "4e", 0.5, 0.178, 0.0609], ["Al", "4e", 0.5, 0.1235, 0.7059]], "relaxed_in": "r²SCAN", "starting_structure": "a calculated one, made by putting other elements into a structure from the Materials Project or the Crystallography Open Database and relaxing it with the learned potential PET-OMat"}, "values": {"sites": {"Au1": {"isomer_shift_mm_per_s": null, "quadrupole_splitting_mm_per_s": -0.93, "Vzz_1e21_V_per_m2": -8.52, "asymmetry": 0.45, "Vzz_axis": "along b"}, "Au2": {"isomer_shift_mm_per_s": null, "quadrupole_splitting_mm_per_s": 0.93, "Vzz_1e21_V_per_m2": 8.49, "asymmetry": 0.4, "Vzz_axis": "along a"}, "Au3": {"isomer_shift_mm_per_s": null, "quadrupole_splitting_mm_per_s": 2.54, "Vzz_1e21_V_per_m2": 22.9, "asymmetry": 0.53, "Vzz_axis": "along a"}}}, "ground_state": {"method": "r²SCAN", "program": "dft", "energy_above_hull_meV_per_atom": 17, "magnetic_order": "none"}, "notes_on_the_results": {"notes": ["The parameters are for atoms at rest. Velocities are for the γ ray of 77.3 keV. The splitting has the sign of eQVzz, for the ground level's tabulated quadrupole moment Q of +547 mb (Stone, IAEA, INDC(NDS)-0833, 2021). A site's number counts its element's sites in the structure's order.", "At Au1 the isomer shift comes out as +5.50 mm/s.", "At Au1, a coarser mesh of k-points changes the quadrupole splitting by 0.05 mm/s.", "At Au2 the isomer shift comes out as +4.06 mm/s.", "At Au3 the isomer shift comes out as +6.08 mm/s.", "By Löwdin's projections in the DFT code, Au1's d orbitals hold 9.55 electrons, and dxy + dx²−y² − (dxz + dyz)/2 − dz² is +0.02, with z along the axis of Vzz; Au2's d orbitals hold 9.62 electrons, and dxy + dx²−y² − (dxz + dyz)/2 − dz² is 0.00, with z along the axis of Vzz; Au3's d orbitals hold 9.55 electrons, and dxy + dx²−y² − (dxz + dyz)/2 − dz² is 0.00, with z along the axis of Vzz. These counts move charge from anions to cations, so they compare only between sites with like neighbours, and to about 0.03 electron. A positive imbalance makes Vzz more positive, but uneven p orbitals, which aren't counted, often outweigh it.", "The isomer shift is against a source in Pt, from the density at the nucleus by a straight line that is fitted to the measured shifts of 12 sites. It misses those by nearly a fifth of their range, so the shift isn't given as a value.", "The remaining notes are on the crystal's structure and ground state.", "Another structure of this formula, one from Alexandria in space group C2/m, lies 6 meV per atom below the crystal."]}, "run_times": {"this_property": ["r²SCAN single point with electric field gradients (9 atoms, 2,112 k-points): 3.2 min on 4 vCPUs (Intel Xeon).", "r²SCAN single point with electric field gradients on a coarser k-mesh as a check (9 atoms, 960 k-points): 2.6 min on 4 vCPUs (Intel Xeon).", "r²SCAN single point (9 atoms, 448 k-points): 44 s on 4 vCPUs (AMD EPYC).", "Together these used 26 vCPU-minutes."]}}